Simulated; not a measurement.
{"formula": "Ca5Te4S", "space_group": "Immm", "property": "electric field gradients and quadrupole couplings", "method": {"name": "r²SCAN+rVV10", "program": "dft", "known_error": "In our tests on 74 crystals, 83 quadrupole couplings of various elements lay typically 10% from the measured ones, and within 25% four times in five, though small ones can be far off."}, "notes": ["The gradients are for atoms at rest. Vzz is the tensor's principal value of largest size. A coupling is the size of eQVzz/h, for the isotope's tabulated quadrupole moment Q (Stone, IAEA, INDC(NDS)-0833, 2021). A site's number counts its element's sites in the structure's order.", "Spin–orbit coupling is left out, which can move the gradients at and beside Te. In our tests it moved some heavy elements' by next to nothing, and Bi's in Bi₂Se₃ by over half.", "The remaining notes are on the crystal's structure and ground state.", "The gap in r²SCAN+rVV10 is typically 20 to 30% too narrow, by our tests.", "With spin–orbit coupling a gap in r²SCAN+rVV10 is usually too narrow, so it needn't be nearer the real one than the gap without."], "caution": "Some of these results are doubtful; see the notes after them.", "structure": {"cell": {"a": 4.369, "b": 6.245, "c": 22.054}, "sites": [["Ca", "2a", 0, 0, 0], ["Ca", "4i", 0, 0, 0.2027], ["Ca", "4i", 0, 0, 0.4117], ["Te", "4j", 0.5, 0, 0.0993], ["Te", "4j", 0.5, 0, 0.3052], ["S", "2d", 0.5, 0, 0.5]], "relaxed_in": "r²SCAN+rVV10", "starting_structure": "a calculated one from the Alexandria database"}, "values": {"sites": {"Ca1": {"Vzz_1e21_V_per_m2": 1.89, "asymmetry": 0.06, "isotope": "43Ca", "quadrupole_coupling_size_MHz": 1.86, "highest_NQR_line_MHz": 0.399}, "Ca2": {"Vzz_1e21_V_per_m2": -0.34, "asymmetry": 0.83, "isotope": "43Ca", "quadrupole_coupling_size_MHz": 0.334, "highest_NQR_line_MHz": 0.066}, "Ca3": {"Vzz_1e21_V_per_m2": 0.34, "asymmetry": 0.32, "isotope": "43Ca", "quadrupole_coupling_size_MHz": 0.333, "highest_NQR_line_MHz": 0.071}, "Te1": {"Vzz_1e21_V_per_m2": -1.74, "asymmetry": 0.36}, "Te2": {"Vzz_1e21_V_per_m2": 2.38, "asymmetry": 0.39}, "S": {"Vzz_1e21_V_per_m2": -1.8, "asymmetry": 0.03, "Vzz_axis": "along c", "isotope": "33S", "quadrupole_coupling_size_MHz": 3.02, "highest_NQR_line_MHz": 1.51}}}, "ground_state": {"method": "r²SCAN+rVV10", "program": "dft", "energy_above_hull_meV_per_atom": 41, "magnetic_order": "none"}, "notes_on_the_results": {"notes": ["By Löwdin's projections, S's p orbital along the axis of Vzz holds 1.69 electrons, and the two across it 1.66 each on average. These counts move charge from anions to cations, so they compare only between sites with like neighbours, and to about 0.03 electron. In our tests an imbalance of under 0.2 electron followed the gradient poorly.", "Where the asymmetry is near 1, Vzz's sign and axis say little."]}, "run_times": {"this_property": ["r²SCAN+rVV10 single point with electric field gradients (10 atoms, 120 k-points): 26 s on 4 vCPUs (AMD EPYC).", "r²SCAN+rVV10 single point (10 atoms, 120 k-points): 29 s on 4 vCPUs (AMD EPYC).", "Together these used 3.7 vCPU-minutes."]}}